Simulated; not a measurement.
{"material": "amorphous SiO₂/largely crystalline HfO₂ with an oxide layer of 50% Ca and 50% Sn", "family": "dipole layers between amorphous silica and largely crystalline hafnia", "design": {"dopant": "Sn", "codopant": "Ca", "share": 50}, "added_cations_1e14_per_cm2": {"Ca": 3.63, "Sn": 3.63}, "method": "Learned potentials made this structure. NEP89 quenched the two films, and PET-MAD relaxed them, and then, with every mass set to 25 u, melted the middle of the stack at 5000 K, held it at 3200 K for 4.5 ps, cooled it to 1400 K in 9 ps and then to 100 K, and relaxed it. r²SCAN at 500 eV (PAW, Γ point, dipole correction) then relaxed it for up to 12 steps, towards 0.12 eV/Å. Atoms tagged 0 stayed where the potentials put them, and those tagged 2 moved as one body. The undoped stacks' and crystalline oxides' values were calculated beforehand in the DFT code, with the same PAW files. A threshold shift is the vacuum step of a blank, which is the same stack with a layer of HfO₂, less this stack's.", "check_against_measurements": "This method missed its check: for six elements, differences between mean shifts were 0.32 V off, where 0.25 was allowed and predicting no change gives 0.44. That supports a large change's direction, and not its size. The other quantities are unchecked. No measured shift was compared for Ca. No measured shift was compared for Sn.", "limits": "There is no silicon channel, gate metal or fixed charge, and the layer was put at the interface by hand. The potentials have no explicit long-range electrostatics. PET-MAD's energies favour large dipoles more than r²SCAN's do, so it probably exaggerates differences between layers. The slab's free faces can set its gap. The melt's height is fixed by an assumed volume for each oxide, which the added thickness mostly repeats.", "note": "This is one small glass. Its step scatters from glass to glass by 0.6 to 1.2 V, depending on the layer, so only the mean of many is a prediction. A state's shares are as the DFT code divides it among the atoms, and another division would give other shares.", "zero_of_the_shifts": "The blank only adds HfO₂ to HfO₂, which should shift nothing, yet its vacuum step lies 0.26 ± 0.05 V from that of the stack with no layer, for an unknown cause. So the zero of these shifts is unsure by about that much, and those from the blank were mostly more negative than the measured ones.", "threshold_shift_of_all_cells_V": {"mean": -0.522, "standard_error": 0.074, "cells": 123, "mean_from_the_stack_with_no_layer": -0.273}, "r2SCAN": {"vacuum_step_hafnia_less_silica_eV": -1.149, "slab_gap_eV": 2.623, "highest_filled_state_shares": {"O": 0.94, "Si": 0.05, "Hf": 0.0, "Sn": 0.0, "Ca": 0.01}, "lowest_empty_state_shares": {"O": 0.59, "Si": 0.03, "Hf": 0.06, "Sn": 0.31, "Ca": 0.01}, "threshold_shift_V": -0.526, "largest_force_left_eV_per_angstrom": 0.055, "dopants": {"Ca": {"effective_coordination_number": 5.4, "oxygen_bond_angstrom": 2.379, "share_of_its_oxygens_on_Si": 0.48, "share_of_its_oxygens_on_Hf": 0.61}, "Sn": {"effective_coordination_number": 4.86, "oxygen_bond_angstrom": 2.027, "share_of_its_oxygens_on_Si": 0.35, "share_of_its_oxygens_on_Hf": 0.65}}, "Si_O_Si_bridges": 42, "oxygens_on_one_Si": 12, "O_O_bonds": 0}, "structure_from_the_learned_potentials": {"cell_angstrom": [10.5, 10.5, 29.0], "elements": "O O O Si O O O Si Si Si O O O O Si O O O O O O O O O O Si Si O O O Si Si O Si O O Si O O O Si Si Si O Si O O Si O O O O O O O O Si O Si O O Si Si O Si O Si Si O Si O O O Hf O O Hf O O Hf O O O Hf O O Hf Hf Hf O O Hf Hf O O O Hf Hf O O O O O O O Hf O Hf Hf Hf O O O O O O O Hf O O Hf O O Hf O Hf O O O Hf Hf O Hf O O O O O O O O Hf Hf O Sn O O O O O O Sn O O Ca O Sn Ca Ca O O O Sn Ca", "tags": "10011101101011011000001010011010111000100000101001110010001011000011011122122111111212222111221121222212211112121222111122112111111121211222212111111111111111111111", "positions_angstrom": [[6.037, 5.289, 12.527], [8.244, 7.063, 5.18], [1.873, 1.411, 7.0], [4.373, 9.168, 16.34], [1.286, 7.068, 12.738], [1.901, 6.229, 10.234], [1.326, 9.439, 7.269], [7.526, 6.115, 12.7], [9.959, 2.635, 9.675], [7.905, 9.722, 8.476], [3.852, 3.501, 12.612], [9.821, 8.393, 6.459], [7.72, 7.466, 11.637], [1.589, 2.003, 14.344], [4.308, 3.884, 6.389], [2.562, 1.562, 11.394], [5.478, 3.394, 10.569], [9.495, 9.501, 8.806], [7.973, 9.884, 5.265], [5.726, 4.216, 5.666], [7.394, 2.097, 5.533], [3.8, 10.243, 7.494], [9.509, 1.45, 13.171], [7.485, 3.846, 7.582], [7.724, 5.986, 9.428], [7.238, 3.66, 5.969], [0.405, 1.994, 6.749], [0.724, 2.96, 10.597], [6.032, 1.798, 16.803], [1.698, 5.361, 7.736], [4.104, 8.455, 12.386], [2.68, 9.256, 8.116], [3.038, 3.958, 10.122], [2.061, 0.029, 11.094], [9.095, 1.512, 10.499], [7.784, 0.582, 7.595], [1.443, 4.853, 6.205], [3.001, 4.612, 5.694], [5.707, 8.556, 15.583], [8.394, 4.509, 5.191], [8.338, 4.94, 8.44], [3.43, 1.327, 7.389], [1.965, 6.646, 8.675], [0.536, 7.417, 8.732], [7.149, 8.969, 11.377], [4.382, 4.26, 7.993], [9.335, 4.106, 9.456], [0.031, 8.687, 7.861], [7.431, 8.528, 7.437], [2.281, 9.879, 9.592], [3.034, 9.575, 11.953], [5.624, 8.938, 11.984], [0.649, 3.451, 6.112], [0.347, 5.81, 5.402], [7.066, 9.537, 9.847], [4.195, 2.248, 6.302], [9.213, 5.822, 5.717], [9.158, 5.789, 7.344], [5.436, 3.738, 12.218], [9.852, 1.128, 5.869], [3.744, 6.926, 11.801], [2.209, 3.182, 11.256], [8.248, 0.815, 6.041], [3.086, 7.684, 8.056], [8.273, 8.459, 6.022], [10.147, 2.132, 8.144], [2.265, 6.178, 11.817], [4.319, 3.367, 9.372], [3.798, 1.894, 8.861], [9.5, 0.609, 11.81], [0.468, 10.413, 11.492], [7.459, 6.864, 14.13], [9.191, 1.045, 21.544], [5.268, 9.882, 22.244], [8.734, 5.287, 17.81], [3.994, 2.739, 23.442], [5.467, 6.202, 21.932], [0.979, 9.541, 17.188], [9.506, 8.001, 20.996], [9.722, 0.003, 17.822], [0.627, 4.15, 15.341], [8.651, 9.442, 16.128], [6.91, 3.658, 18.992], [2.887, 7.765, 23.188], [1.794, 4.571, 12.252], [1.099, 4.415, 21.749], [5.361, 2.669, 21.902], [7.821, 1.002, 23.08], [0.43, 6.412, 21.732], [6.277, 2.842, 13.298], [5.918, 4.836, 16.231], [0.063, 5.454, 16.885], [2.647, 4.418, 23.051], [3.448, 9.72, 23.637], [8.901, 3.554, 21.204], [7.218, 6.915, 20.882], [0.029, 2.613, 22.009], [4.076, 2.118, 17.262], [6.066, 8.151, 22.734], [6.916, 5.99, 23.429], [3.853, 4.322, 21.406], [6.382, 4.388, 21.525], [1.763, 6.474, 20.068], [8.781, 9.524, 23.042], [1.193, 8.36, 22.279], [2.173, 4.544, 19.409], [0.458, 4.012, 18.423], [2.464, 0.835, 19.604], [8.979, 3.706, 19.141], [8.042, 7.624, 22.603], [10.202, 7.431, 18.146], [9.19, 2.672, 23.561], [2.876, 9.128, 19.318], [1.516, 2.748, 23.614], [1.618, 6.174, 23.493], [1.171, 0.756, 22.073], [0.398, 10.288, 19.6], [1.627, 7.856, 18.241], [5.205, 9.339, 17.797], [4.849, 6.195, 19.661], [10.278, 9.852, 21.48], [3.921, 7.792, 21.53], [1.736, 2.566, 20.208], [5.766, 5.016, 18.231], [6.205, 0.059, 23.82], [8.604, 6.982, 19.314], [5.824, 9.411, 20.348], [8.943, 1.721, 18.58], [3.039, 5.699, 14.574], [4.646, 8.2, 19.512], [1.656, 0.293, 15.706], [1.91, 5.928, 17.615], [7.953, 4.316, 22.927], [8.119, 9.417, 18.661], [6.484, 0.941, 21.515], [9.641, 5.592, 20.195], [8.355, 3.282, 15.434], [6.715, 2.755, 23.41], [9.346, 6.048, 22.939], [3.871, 0.943, 21.566], [4.072, 6.03, 23.451], [1.988, 7.478, 14.635], [2.746, 1.139, 23.212], [6.746, 7.015, 18.109], [2.587, 3.798, 14.331], [0.267, 6.929, 15.496], [3.162, 8.072, 16.56], [1.193, 9.36, 14.47], [3.757, 0.115, 15.959], [8.35, 9.909, 12.07], [8.808, 5.253, 12.411], [7.104, 8.674, 17.036], [3.867, 8.243, 13.966], [2.214, 1.381, 17.662], [5.276, 6.443, 14.662], [4.075, 3.026, 15.425], [10.024, 2.529, 14.744], [6.68, 0.855, 19.109], [9.33, 8.332, 14.302], [10.316, 1.106, 16.136], [4.384, 1.333, 19.108], [3.901, 3.967, 18.279], [6.391, 3.086, 15.294], [9.576, 6.216, 10.632]]}, "structure_after_r2SCAN": {"cell_angstrom": [10.5, 10.5, 29.0], "elements": "O O O Si O O O Si Si Si O O O O Si O O O O O O O O O O Si Si O O O Si Si O Si O O Si O O O Si Si Si O Si O O Si O O O O O O O O Si O Si O O Si Si O Si O Si Si O Si O O O Hf O O Hf O O Hf O O O Hf O O Hf Hf Hf O O Hf Hf O O O Hf Hf O O O O O O O Hf O Hf Hf Hf O O O O O O O Hf O O Hf O O Hf O Hf O O O Hf Hf O Hf O O O O O O O O Hf Hf O Sn O O O O O O Sn O O Ca O Sn Ca Ca O O O Sn Ca", "tags": "10011101101011011000001010011010111000100000101001110010001011000011011122122111111212222111221121222212211112121222111122112111111121211222212111111111111111111111", "positions_angstrom": [[6.121, 5.287, 12.454], [8.244, 7.063, 5.18], [1.873, 1.411, 7.0], [4.446, 9.197, 16.11], [1.321, 7.073, 12.669], [1.915, 6.211, 10.219], [1.326, 9.439, 7.269], [7.608, 6.102, 12.636], [9.961, 2.644, 9.662], [7.905, 9.722, 8.476], [3.928, 3.555, 12.542], [9.821, 8.393, 6.459], [7.807, 7.472, 11.594], [1.642, 2.041, 14.192], [4.308, 3.884, 6.389], [2.605, 1.581, 11.371], [5.524, 3.392, 10.5], [9.495, 9.501, 8.806], [7.973, 9.884, 5.265], [5.726, 4.216, 5.666], [7.394, 2.097, 5.533], [3.8, 10.243, 7.494], [9.532, 1.488, 13.099], [7.485, 3.846, 7.582], [7.722, 5.974, 9.435], [7.238, 3.66, 5.969], [0.405, 1.994, 6.749], [0.738, 2.941, 10.574], [6.115, 1.748, 16.598], [1.698, 5.361, 7.736], [4.148, 8.468, 12.323], [2.68, 9.256, 8.116], [3.053, 3.962, 10.089], [2.094, 0.053, 11.069], [9.087, 1.52, 10.463], [7.784, 0.582, 7.595], [1.443, 4.853, 6.205], [3.001, 4.612, 5.694], [5.797, 8.605, 15.37], [8.394, 4.509, 5.191], [8.338, 4.94, 8.44], [3.43, 1.327, 7.389], [1.965, 6.646, 8.675], [0.536, 7.417, 8.732], [7.202, 8.963, 11.357], [4.382, 4.26, 7.993], [9.365, 4.121, 9.435], [0.031, 8.687, 7.861], [7.431, 8.528, 7.437], [2.273, 9.898, 9.572], [3.105, 9.604, 11.887], [5.686, 8.92, 11.97], [0.649, 3.451, 6.112], [0.347, 5.81, 5.402], [7.075, 9.553, 9.844], [4.195, 2.248, 6.302], [9.213, 5.822, 5.717], [9.158, 5.789, 7.344], [5.505, 3.744, 12.139], [9.852, 1.128, 5.869], [3.785, 6.941, 11.738], [2.221, 3.183, 11.214], [8.248, 0.815, 6.041], [3.086, 7.684, 8.056], [8.273, 8.459, 6.022], [10.147, 2.132, 8.144], [2.317, 6.17, 11.791], [4.336, 3.361, 9.354], [3.798, 1.894, 8.861], [9.528, 0.625, 11.762], [0.5, 10.44, 11.454], [7.53, 6.861, 14.055], [9.227, 1.048, 21.32], [5.304, 9.885, 22.02], [8.747, 5.335, 17.622], [4.03, 2.742, 23.218], [5.503, 6.206, 21.708], [1.053, 9.539, 16.982], [9.534, 8.013, 20.779], [9.796, 0.017, 17.635], [0.71, 4.185, 15.232], [8.719, 9.483, 15.942], [6.941, 3.655, 18.792], [2.923, 7.768, 22.964], [1.827, 4.561, 12.21], [1.135, 4.418, 21.525], [5.397, 2.672, 21.678], [7.857, 1.006, 22.856], [0.466, 6.414, 21.508], [6.352, 2.813, 13.177], [5.998, 4.837, 16.054], [0.108, 5.494, 16.753], [2.683, 4.421, 22.827], [3.484, 9.723, 23.413], [8.943, 3.551, 20.98], [7.245, 6.916, 20.655], [0.065, 2.616, 21.785], [4.15, 2.097, 17.092], [6.102, 8.154, 22.51], [6.952, 5.993, 23.205], [3.889, 4.325, 21.182], [6.417, 4.391, 21.301], [1.812, 6.473, 19.876], [8.817, 9.526, 22.818], [1.229, 8.363, 22.055], [2.259, 4.549, 19.231], [0.504, 4.056, 18.266], [2.551, 0.832, 19.433], [9.007, 3.736, 18.94], [8.078, 7.627, 22.379], [10.272, 7.448, 17.994], [9.226, 2.675, 23.337], [2.966, 9.153, 19.127], [1.552, 2.751, 23.39], [1.653, 6.177, 23.269], [1.207, 0.759, 21.849], [0.472, 10.279, 19.39], [1.692, 7.882, 18.086], [5.269, 9.418, 17.57], [4.868, 6.192, 19.449], [10.314, 9.856, 21.256], [3.957, 7.795, 21.306], [1.812, 2.572, 19.998], [5.804, 5.022, 18.042], [6.241, 0.062, 23.596], [8.624, 7.014, 19.1], [5.888, 9.408, 20.129], [9.015, 1.738, 18.396], [3.103, 5.73, 14.421], [4.738, 8.207, 19.264], [1.718, 0.304, 15.515], [1.984, 5.966, 17.417], [7.989, 4.319, 22.703], [8.19, 9.432, 18.467], [6.52, 0.944, 21.291], [9.648, 5.612, 19.986], [8.432, 3.323, 15.302], [6.751, 2.758, 23.186], [9.382, 6.051, 22.715], [3.907, 0.946, 21.342], [4.108, 6.034, 23.227], [2.032, 7.489, 14.569], [2.782, 1.142, 22.988], [6.737, 7.078, 17.906], [2.657, 3.822, 14.235], [0.29, 6.958, 15.358], [3.268, 8.079, 16.421], [1.243, 9.36, 14.298], [3.804, 0.127, 15.715], [8.403, 9.908, 12.037], [8.89, 5.243, 12.348], [7.159, 8.733, 16.834], [3.902, 8.266, 13.896], [2.31, 1.359, 17.475], [5.345, 6.462, 14.544], [4.149, 3.048, 15.289], [10.102, 2.581, 14.629], [6.765, 0.88, 18.916], [9.409, 8.346, 14.138], [10.392, 1.135, 15.984], [4.475, 1.386, 18.947], [3.968, 3.973, 18.069], [6.479, 3.08, 15.154], [9.648, 6.216, 10.582]]}, "run_times": ["melt and quench of 2 cells with the learned potential PET-MAD, 64 runs (164 atoms): 2,916 to 5,098 s each on 4 vCPUs (AMD EPYC, Intel Xeon).", "r²SCAN relaxation, 128 runs (164 atoms): 119 to 1,020 s each on 16 vCPUs (AMD EPYC, Intel Xeon).", "HSE06 single point, 2 runs (164 atoms): 821 to 843 s each on 16 vCPUs (Intel Xeon)."]}